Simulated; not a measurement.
{"formula": "Li2LaCeO2Se2", "space_group": "P4mm", "property": "band gap", "method": {"name": "HSE06, without phonons or spin–orbit coupling", "program": "dft", "known_error": "We have no test on such magnets, and in our tests on 44 magnetic insulators of 3d metals HSE06 missed the measured gap by 0.7 eV on average."}, "notes": ["Whether the gap is direct is judged in the zone of the magnetic cell, which is 4 times as large as the crystal's primitive cell and folds its bands.", "The remaining notes are on the crystal's structure and ground state.", "r²SCAN leaves the 4f electron of trivalent Ce at the Fermi level, which can make an insulator a metal. A partly filled 4f shell has several states in r²SCAN, and a calculation can end in one that is up to 0.1 eV per atom above the lowest.", "r²SCAN can choose the wrong magnetic order, or give one to a crystal that really has none."], "caution": "The crystal's structure or ground state is in some doubt; see the notes after the results.", "structure": {"cell": {"a": 4.072, "c": 9.053}, "sites": [["Li", "2c", 0.5, 0, 0], ["La", "1a", 0, 0, 0.3679], ["Ce", "1b", 0.5, 0.5, 0.6347], ["O", "2c", 0.5, 0, 0.5037], ["Se", "1a", 0, 0, 0.8306], ["Se", "1b", 0.5, 0.5, 0.1714]], "relaxed_in": "r²SCAN", "starting_structure": "a calculated one from the Open Quantum Materials Database"}, "values": {"band_gap_eV": 2.97, "gap_type": "direct", "least_direct_gap_eV": 2.97}, "ground_state": {"method": "r²SCAN", "program": "dft", "energy_above_hull_meV_per_atom": 0, "band_gap_eV": 0.82, "magnetic_order": "antiferromagnetic", "kind_of_order_is_decided_in_this_method": false}, "notes_on_the_results": {"notes": ["The remaining notes are on the crystal's structure and ground state.", "The magnetic order is undecided, since the states that were compared may fill their orbitals differently.", "In its magnetic order, a distortion shifts atoms by up to 0.01 Å, which is averaged out in the structure that is given."]}, "run_times": {"this_property": ["HSE06 single point with band energies (32 atoms, 3×3×3 k-mesh, bands at 5 k-points, spin-polarised): 79 min on 32 vCPUs (Intel Xeon)."]}}